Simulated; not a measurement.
{"formula": "CsZnVP6O18", "space_group": "P1", "property": "electric field gradients and quadrupole couplings", "method": {"name": "r²SCAN+U (U = 1 eV on V)", "program": "dft", "known_error": "In our tests on 74 crystals, none a known magnet or with a U, 83 quadrupole couplings lay typically 10% from the measured ones, but small ones can be far off, and in four salts with nearly degenerate d orbitals Fe's Mössbauer splittings were mostly 1.6 to 3 times too large."}, "notes": ["The gradients are for atoms at rest. Vzz is the tensor's principal value of largest size. A coupling is the size of eQVzz/h, for the isotope's tabulated quadrupole moment Q (Stone, IAEA, INDC(NDS)-0833, 2021). A site's number counts its element's sites in the structure's order.", "The gradients are those of the magnetic state, whose order, uneven filling of the orbitals or slight distortion can give a site a gradient or an asymmetry that the structure's symmetry forbids. Where it makes a site's atoms differ, the largest is given. An NQR line leaves out the hyperfine field of that order, which would split it.", "The remaining notes are on the crystal's structure and ground state.", "In our tests on oxides, the gap in r²SCAN with a U missed measured ones by 0.5 eV on average, and was about as often too wide as too narrow.", "r²SCAN+U can choose the wrong magnetic order, or give one to a crystal that really has none."], "caution": "Some of these results are doubtful; see the notes after them.", "values": {"sites": {"Cs": {"Vzz_1e21_V_per_m2": 10.2, "asymmetry": 0.79, "isotope": "133Cs", "quadrupole_coupling_size_MHz": 0.846, "highest_NQR_line_MHz": 0.169}, "Zn": {"Vzz_1e21_V_per_m2": -1.3, "asymmetry": 0.54, "isotope": "67Zn", "quadrupole_coupling_size_MHz": 3.85, "highest_NQR_line_MHz": 1.1}, "V": {"Vzz_1e21_V_per_m2": 7.25, "asymmetry": 0.83, "Vzz_axis": "at 52° to its shortest bond (to O)", "isotope": "51V", "quadrupole_coupling_size_MHz": 9.12, "highest_NQR_line_MHz": 1.81}, "P1": {"Vzz_1e21_V_per_m2": -7.81, "asymmetry": 0.44}, "P2": {"Vzz_1e21_V_per_m2": -6.85, "asymmetry": 0.63}, "P3": {"Vzz_1e21_V_per_m2": -7.4, "asymmetry": 0.59}, "P4": {"Vzz_1e21_V_per_m2": -6.85, "asymmetry": 0.53}, "P5": {"Vzz_1e21_V_per_m2": -6.14, "asymmetry": 0.52}, "P6": {"Vzz_1e21_V_per_m2": -8.0, "asymmetry": 0.48}, "O1": {"Vzz_1e21_V_per_m2": 13.7, "asymmetry": 0.4, "isotope": "17O", "quadrupole_coupling_size_MHz": 8.45, "highest_NQR_line_MHz": 2.46}, "O2": {"Vzz_1e21_V_per_m2": 13.5, "asymmetry": 0.35, "isotope": "17O", "quadrupole_coupling_size_MHz": 8.37, "highest_NQR_line_MHz": 2.45}, "O3": {"Vzz_1e21_V_per_m2": 8.73, "asymmetry": 0.27, "isotope": "17O", "quadrupole_coupling_size_MHz": 5.4, "highest_NQR_line_MHz": 1.6}, "O4": {"Vzz_1e21_V_per_m2": 9.29, "asymmetry": 0.2, "isotope": "17O", "quadrupole_coupling_size_MHz": 5.75, "highest_NQR_line_MHz": 1.71}, "O5": {"Vzz_1e21_V_per_m2": 14.0, "asymmetry": 0.22, "isotope": "17O", "quadrupole_coupling_size_MHz": 8.69, "highest_NQR_line_MHz": 2.58}, "O6": {"Vzz_1e21_V_per_m2": 9.23, "asymmetry": 0.24, "isotope": "17O", "quadrupole_coupling_size_MHz": 5.71, "highest_NQR_line_MHz": 1.69}, "O7": {"Vzz_1e21_V_per_m2": 8.38, "asymmetry": 0.36, "isotope": "17O", "quadrupole_coupling_size_MHz": 5.19, "highest_NQR_line_MHz": 1.52}, "O8": {"Vzz_1e21_V_per_m2": 8.44, "asymmetry": 0.14, "isotope": "17O", "quadrupole_coupling_size_MHz": 5.23, "highest_NQR_line_MHz": 1.56}, "O9": {"Vzz_1e21_V_per_m2": 9.47, "asymmetry": 0.17, "isotope": "17O", "quadrupole_coupling_size_MHz": 5.86, "highest_NQR_line_MHz": 1.75}, "O10": {"Vzz_1e21_V_per_m2": 8.47, "asymmetry": 0.25, "isotope": "17O", "quadrupole_coupling_size_MHz": 5.25, "highest_NQR_line_MHz": 1.55}, "O11": {"Vzz_1e21_V_per_m2": 9.56, "asymmetry": 0.28, "isotope": "17O", "quadrupole_coupling_size_MHz": 5.92, "highest_NQR_line_MHz": 1.75}, "O12": {"Vzz_1e21_V_per_m2": 9.13, "asymmetry": 0.23, "isotope": "17O", "quadrupole_coupling_size_MHz": 5.65, "highest_NQR_line_MHz": 1.68}, "O13": {"Vzz_1e21_V_per_m2": 8.37, "asymmetry": 0.3, "isotope": "17O", "quadrupole_coupling_size_MHz": 5.18, "highest_NQR_line_MHz": 1.53}, "O14": {"Vzz_1e21_V_per_m2": 14.2, "asymmetry": 0.25, "isotope": "17O", "quadrupole_coupling_size_MHz": 8.77, "highest_NQR_line_MHz": 2.6}, "O15": {"Vzz_1e21_V_per_m2": 9.32, "asymmetry": 0.18, "isotope": "17O", "quadrupole_coupling_size_MHz": 5.77, "highest_NQR_line_MHz": 1.72}, "O16": {"Vzz_1e21_V_per_m2": 8.69, "asymmetry": 0.28, "isotope": "17O", "quadrupole_coupling_size_MHz": 5.38, "highest_NQR_line_MHz": 1.59}, "O17": {"Vzz_1e21_V_per_m2": 13.6, "asymmetry": 0.4, "isotope": "17O", "quadrupole_coupling_size_MHz": 8.45, "highest_NQR_line_MHz": 2.46}, "O18": {"Vzz_1e21_V_per_m2": 13.5, "asymmetry": 0.39, "isotope": "17O", "quadrupole_coupling_size_MHz": 8.38, "highest_NQR_line_MHz": 2.44}}}, "structure": {"cell": {"a": 6.338, "b": 8.385, "c": 8.45, "alpha": 104.52, "beta": 106.38, "gamma": 101.29}, "sites": [["Cs", "1a", -0.034, 0.0062, 0.0013], ["Zn", "1a", 0.436, 0.8234, 0.2534], ["V", "1a", 0.475, 0.281, 0.8276], ["P", "1a", 0.3359, 0.6424, 0.8442], ["P", "1a", 0.3663, 0.8751, 0.6307], ["P", "1a", 0.5403, 0.2319, 0.4459], ["P", "1a", 0.5681, 0.4656, 0.2325], ["P", "1a", 0.9589, 0.3295, 0.7469], ["P", "1a", 0.9471, 0.776, 0.3238], ["O", "1a", 0.0739, 0.5221, 0.764], ["O", "1a", 0.1034, 0.8512, 0.5278], ["O", "1a", 0.0927, 0.7675, 0.2139], ["O", "1a", 0.1366, 0.2365, 0.7808], ["O", "1a", 0.3556, 0.7039, 0.6837], ["O", "1a", 0.4414, 0.0281, 0.7927], ["O", "1a", 0.399, 0.5633, 0.2012], ["O", "1a", 0.3584, 0.7928, -0.0098], ["O", "1a", 0.4178, 0.2477, 0.5748], ["O", "1a", 0.4464, 0.08, 0.2868], ["O", "1a", 0.4961, 0.5338, 0.8703], ["O", "1a", 0.5514, 0.3158, 0.0824], ["O", "1a", 0.5106, 0.8741, 0.5202], ["O", "1a", 0.5551, 0.4019, 0.3936], ["O", "1a", 0.8114, 0.3264, 0.8567], ["O", "1a", 0.7775, 0.8743, 0.2925], ["O", "1a", 0.8267, 0.5844, 0.313], ["O", "1a", 0.8055, 0.2517, 0.5456]], "relaxed_in": "r²SCAN+U (U = 1 eV on V)", "starting_structure": "a calculated one from the Materials Project"}, "ground_state": {"method": "r²SCAN+U", "program": "dft", "energy_above_hull_meV_per_atom": 0, "magnetic_order": "ferromagnetic", "kind_of_order_is_decided_in_this_method": false}, "notes_on_the_results": {"notes": ["By Löwdin's projections, V's d orbitals hold 3.11 electrons, and dxy + dx²−y² − (dxz + dyz)/2 − dz² is +0.49, with z along the axis of Vzz. These counts move charge from anions to cations, so they compare only between sites with like neighbours, and to about 0.03 electron. A positive imbalance makes Vzz more positive, but uneven p orbitals, which aren't counted, often outweigh it.", "Where the asymmetry is near 1, Vzz's sign and axis say little.", "The remaining notes are on the crystal's structure and ground state.", "The magnetic order is undecided, since the lowest states are too close to rank with confidence.", "The electrons with a U may settle in several states, and this is the lowest that a search found in this cell."]}, "run_times": {"this_property": ["r²SCAN+U single point with electric field gradients (27 atoms, 96 k-points, spin-polarised): 62 s on 16 vCPUs (AMD EPYC).", "r²SCAN+U single point (27 atoms, 96 k-points, spin-polarised): 1.7 min on 16 vCPUs (AMD EPYC).", "Together these used 44 vCPU-minutes."]}}